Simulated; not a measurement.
{"formula": "Sr4P2Te", "space_group": "Fd-3m", "property": "refractive index and optical absorption", "method": {"name": "r²SCAN+rVV10 by independent particles, moved to HSE06's gap, without excitons, local fields, phonons or spin–orbit coupling", "program": "dft", "known_error": "In our tests on 54 crystals with direct gaps over 1.2 eV, it missed the refractive index measured below the gap by 3% on average, while Abbe numbers were about a quarter too high, and absorption near the edge was often only half the measured."}, "notes": ["If p, d or f levels of Te form a band edge, spin–orbit coupling mixes them, which can brighten a weak or forbidden transition, though not one that parity forbids.", "The onsets share the error of HSE06's gap. In our tests on 150 semiconductors to which it gave 1 to 4 eV, HSE06 missed the measured gap by 0.3 eV on average, and was up to about 1 eV too narrow in ionic ones.", "The remaining notes are on the crystal's structure and ground state.", "The gap in r²SCAN+rVV10 is typically 20 to 30% too narrow, by our tests."], "caution": "Some of these results are doubtful; see the notes after them.", "structure": {"origin_choice": 2, "cell": {"a": 13.007}, "sites": [["Sr", "32e", 0.2322, 0.2322, 0.2322], ["P", "16c", 0, 0, 0], ["Te", "8b", 0.375, 0.375, 0.375]], "relaxed_in": "r²SCAN+rVV10", "starting_structure": "a calculated one from the Alexandria database"}, "values": {"refractive_index_at_long_wavelengths": 2.24, "electronic_permittivity": 5.02, "refractive_index_at_589_nm": 2.47, "abbe_number": null, "onset_of_direct_absorption_at_1_per_μm_eV": 2.81, "onset_above_band_gap_eV": 0.72, "onset_of_direct_absorption_at_10_per_μm_eV": 2.99, "direct_absorption_at_589_nm_per_μm": 0, "efficiency_of_an_ideal_solar_cell_0.5_μm_thick_by_direct_absorption_percent": 5.9}, "ground_state": {"method": "r²SCAN+rVV10", "program": "dft", "energy_above_hull_meV_per_atom": 77, "magnetic_order": "none"}, "notes_on_the_results": {"notes": ["Every transition is moved up by 0.42 eV, which makes the least direct gap 2.10 eV, as in HSE06. That is also its band gap, to within 0.02 eV.", "The transition across r²SCAN+rVV10's least direct gap, at Γ, is forbidden or nearly so: its Kane energy 2|p|²/m is under 0.01 eV. The first transition at that point whose mean Kane energy is 1 eV or more lies 0.71 eV higher.", "Direct absorption that is under 1 per μm, but can still matter in a thick piece, begins at the least direct gap of 2.10 eV.", "Up to 9 eV, the mean ε₂, smoothed, has peaks of 6.6 at 4.0 eV, 7.7 at 5.2 eV and 4.2 at 7.1 eV.", "The index rises by 0.2501 from 656 to 486 nm, for an Abbe number of 5.9, which doesn't count, since the crystal absorbs at or near those wavelengths.", "Sunlight (AM1.5G) offers 12.7 mA/cm² above the band gap of 2.09 eV, of which a film 500 nm thick on a mirror, with no reflection at its front, absorbs 3.6. With only the radiative loss of a perfect absorber with that gap, a film's efficiency would be 5.9%.", "The remaining notes are on the crystal's structure and ground state.", "The crystal's relaxation began in space group I4_1/amd with 14 atoms in the primitive cell, and ended within 0.03 Å of the higher symmetry of space group Fd-3m."]}, "run_times": {"this_property": ["HSE06 single point with band energies (14 atoms, 16 k-points, bands at 2 k-points): 50 s on 16 vCPUs (AMD EPYC).", "r²SCAN+rVV10 single point with independent-particle optics, 2 runs (14 atoms, 3×3×3 k-mesh): 37 s (1 k-point for the optics, 71 empty bands) and 4.0 min (132 empty bands) on 4 vCPUs (AMD EPYC).", "Together these used 32 vCPU-minutes."]}}